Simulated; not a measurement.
{"material": "amorphous SiO₂/largely crystalline HfO₂ with an oxide layer of 50% Lu and 50% Nb, at 3.6×10¹⁴ cations/cm²", "family": "thinner and thicker dipole layers between amorphous silica and largely crystalline hafnia", "design": {"dopant": "Lu", "codopant": "Nb", "share": 50, "cations": 4}, "added_cations_1e14_per_cm2": {"Lu": 1.81, "Nb": 1.81}, "method": "Learned potentials made this structure. NEP89 quenched the two films, and PET-MAD relaxed them, and then, with every mass set to 25 u, melted the middle of the stack at 5000 K, held it at 3200 K for 4.5 ps, cooled it to 1400 K in 9 ps and then to 100 K, and relaxed it. r²SCAN at 500 eV (PAW, Γ point, dipole correction) then relaxed it for up to 12 steps, towards 0.12 eV/Å. Atoms tagged 0 stayed where the potentials put them, and those tagged 2 moved as one body. The undoped stacks' and crystalline oxides' values were calculated beforehand in the DFT code, with the same PAW files. A threshold shift is the vacuum step of a blank, which is the same stack with a layer of HfO₂, less this stack's. The blank's layer has as many cations as this one. What HSE06 adds to the blank is taken from a blank with eight. No cell was tested for whether bonds still join the silica to the hafnia.", "check_against_measurements": "At this dose the method failed its check. With La, Al and Y, mean shifts from the blank were 0.165 V off, where predicting no shift gives 0.166, though the three came out in the measured order. From the stack with no layer, which wasn't the check's zero, they were 0.05 V off. The measured values were interpolated or scaled from other doses, and the other elements and quantities are unchecked at this one. No measured shift was compared for Lu. No measured shift was compared for Nb.", "limits": "There is no silicon channel, gate metal or fixed charge, and the layer was put at the interface by hand. The potentials have no explicit long-range electrostatics. PET-MAD's energies favour large dipoles more than r²SCAN's do, so it probably exaggerates differences between layers. The slab's free faces can set its gap. The melt's height is fixed by an assumed volume for each oxide, which the added thickness mostly repeats.", "note": "This is one small glass. Its step scatters from glass to glass by 0.6 to 1.2 V, depending on the layer, so only the mean of many is a prediction. A state's shares are as the DFT code divides it among the atoms, and another division would give other shares.", "zero_of_the_shifts": "The blank only adds HfO₂ to HfO₂, which should shift nothing, yet its vacuum step lies 0.21 ± 0.05 V from that of the stack with no layer, for an unknown cause. So the zero of these shifts is unsure by about that much, and those from the blank were mostly more negative than the measured ones. This layer's mean shift is negative from the blank and positive from the stack with no layer, so the calculation doesn't show which way it moves a threshold.", "threshold_shift_of_all_cells_V": {"mean": -0.045, "standard_error": 0.076, "cells": 127, "mean_from_the_stack_with_no_layer": 0.175}, "r2SCAN": {"vacuum_step_hafnia_less_silica_eV": -0.163, "slab_gap_eV": 3.957, "highest_filled_state_shares": {"O": 0.95, "Si": 0.0, "Hf": 0.05, "Nb": 0.0, "Lu": 0.0}, "lowest_empty_state_shares": {"O": 0.33, "Si": 0.0, "Hf": 0.07, "Nb": 0.6, "Lu": 0.01}, "threshold_shift_V": -1.192, "largest_force_left_eV_per_angstrom": 0.096, "dopants": {"Lu": {"effective_coordination_number": 4.91, "oxygen_bond_angstrom": 2.194, "share_of_its_oxygens_on_Si": 0.55, "share_of_its_oxygens_on_Hf": 0.55}, "Nb": {"effective_coordination_number": 4.31, "oxygen_bond_angstrom": 1.896, "share_of_its_oxygens_on_Si": 0.11, "share_of_its_oxygens_on_Hf": 0.78}}, "Si_O_Si_bridges": 44, "oxygens_on_one_Si": 8, "O_O_bonds": 0}, "structure_from_the_learned_potentials": {"cell_angstrom": [10.5, 10.5, 28.0], "elements": "O O O O O O Si Si O Si Si O Si Si O O O Si O O O O O Si O Si O O O O O O Si O O Si Si Si O Si O O O O Si O O O Si O O Si Si Si O Si O O O Si O Si O O O Si O O O Si O O O Hf O Hf O O Hf O O O O O Hf Hf O O O O O O Hf O Hf O O O O Hf O O O O O O Hf Hf Hf Hf O O Hf O O O Hf Hf O O O Hf O O O Hf Hf Hf O Hf O O O Hf Hf O O Hf O O O O O Hf O Nb O O O Nb O Lu O O O Lu", "tags": "010010110101110000001111100001100101110110010101000011100010001111111111211221122212122212112112111122211112121122222122212122222121121112112111111111111111", "positions_angstrom": [[6.141, 8.973, 7.399], [0.07, 3.508, 12.407], [9.391, 1.949, 9.159], [10.166, 5.298, 6.353], [0.884, 7.91, 10.091], [6.963, 2.756, 8.512], [8.356, 3.214, 9.302], [0.824, 8.924, 14.04], [1.742, 6.793, 5.581], [4.947, 8.74, 10.364], [8.683, 5.002, 6.959], [8.789, 0.407, 11.181], [8.942, 3.559, 12.406], [2.647, 0.621, 14.089], [5.403, 3.307, 6.554], [3.148, 7.397, 7.758], [1.824, 9.548, 8.082], [3.17, 6.574, 6.353], [3.683, 3.306, 8.532], [4.172, 9.455, 9.148], [6.58, 8.599, 10.368], [8.577, 2.075, 13.175], [8.957, 7.457, 11.049], [3.602, 3.301, 10.171], [4.46, 7.165, 10.4], [0.199, 6.823, 6.103], [8.494, 9.266, 6.675], [4.538, 7.1, 5.625], [6.724, 8.22, 5.104], [4.12, 1.86, 10.725], [2.391, 4.925, 13.015], [7.877, 6.436, 6.738], [0.592, 8.653, 8.669], [2.11, 3.64, 10.728], [10.077, 9.801, 9.152], [9.036, 0.416, 9.588], [0.058, 7.299, 11.356], [6.993, 8.737, 13.99], [7.638, 0.006, 8.913], [7.355, 7.426, 11.202], [3.391, 0.077, 15.416], [3.407, 5.007, 6.605], [8.854, 4.558, 8.533], [0.514, 5.754, 11.358], [5.357, 8.448, 6.042], [8.404, 4.795, 13.278], [4.016, 9.436, 6.384], [3.985, 1.214, 13.273], [8.147, 7.855, 5.893], [7.968, 3.675, 6.274], [6.979, 1.038, 6.566], [7.304, 10.127, 7.387], [4.735, 0.883, 11.863], [5.272, 5.774, 10.029], [6.322, 1.23, 12.08], [4.506, 4.257, 7.52], [0.11, 7.644, 7.505], [5.345, 5.358, 8.434], [6.894, 7.662, 12.749], [3.329, 9.028, 7.833], [9.567, 7.525, 5.125], [6.842, 2.643, 6.902], [8.271, 3.479, 10.914], [8.596, 8.665, 17.556], [4.606, 9.785, 11.575], [7.84, 0.775, 12.418], [4.57, 4.497, 10.742], [2.013, 9.8, 13.347], [6.766, 6.017, 10.63], [1.312, 4.456, 11.901], [0.326, 7.942, 12.83], [1.31, 8.259, 15.47], [10.308, 3.513, 22.894], [3.345, 8.691, 16.481], [1.558, 4.921, 17.41], [10.306, 10.204, 21.369], [5.056, 9.085, 21.082], [6.829, 5.225, 19.203], [5.008, 6.573, 18.631], [5.056, 6.363, 20.882], [5.057, 3.834, 21.072], [6.804, 3.514, 22.892], [3.316, 2.3, 18.996], [8.556, 9.089, 21.076], [4.899, 0.944, 18.834], [6.806, 4.952, 21.362], [10.309, 6.32, 22.834], [10.304, 1.07, 22.846], [8.238, 2.835, 18.174], [1.555, 9.084, 21.077], [10.146, 5.136, 19.11], [3.326, 5.151, 19.255], [1.555, 7.611, 22.466], [3.297, 10.349, 19.35], [6.792, 3.982, 17.481], [8.557, 3.839, 21.08], [0.056, 7.503, 18.162], [1.5, 1.69, 14.306], [9.922, 0.695, 16.95], [6.703, 8.965, 16.933], [5.064, 1.113, 20.885], [8.556, 6.366, 20.88], [3.303, 8.76, 22.896], [6.824, 0.16, 19.216], [3.072, 7.561, 18.242], [7.969, 5.72, 16.905], [7.334, 5.53, 14.8], [1.556, 2.365, 22.471], [8.492, 6.762, 18.612], [5.056, 7.613, 22.469], [5.772, 9.444, 14.772], [3.519, 3.872, 15.522], [10.308, 4.95, 21.363], [3.307, 6.317, 22.838], [1.561, 6.361, 20.88], [10.304, 8.761, 22.893], [3.306, 10.198, 21.368], [10.479, 9.222, 16.878], [6.805, 6.32, 22.837], [6.806, 8.762, 22.895], [8.557, 1.118, 20.885], [1.58, 0.962, 18.733], [1.558, 3.832, 21.076], [10.444, 2.288, 19.094], [3.307, 3.511, 22.893], [3.307, 4.95, 21.363], [8.555, 7.616, 22.464], [5.058, 2.366, 22.467], [3.309, 1.069, 22.837], [8.669, 0.934, 18.611], [1.552, 1.111, 20.888], [6.697, 7.753, 18.769], [4.983, 5.032, 17.36], [6.806, 10.204, 21.37], [1.545, 6.38, 18.797], [10.321, 10.266, 19.251], [5.283, 2.403, 17.382], [8.557, 2.366, 22.471], [4.886, 10.119, 17.268], [1.594, 2.474, 17.249], [6.811, 1.071, 22.845], [7.278, 0.406, 16.542], [5.116, 7.662, 16.845], [3.33, 3.749, 17.616], [7.849, 10.009, 13.399], [3.681, 5.322, 14.421], [10.177, 9.854, 14.743], [3.307, 6.885, 15.212], [9.83, 3.468, 16.061], [0.024, 3.614, 17.741], [6.896, 3.762, 15.499], [10.071, 1.597, 15.023], [5.496, 5.565, 14.023], [1.798, 9.866, 17.415], [7.581, 7.764, 15.165], [5.467, 1.004, 15.627]]}, "structure_after_r2SCAN": {"cell_angstrom": [10.5, 10.5, 28.0], "elements": "O O O O O O Si Si O Si Si O Si Si O O O Si O O O O O Si O Si O O O O O O Si O O Si Si Si O Si O O O O Si O O O Si O O Si Si Si O Si O O O Si O Si O O O Si O O O Si O O O Hf O Hf O O Hf O O O O O Hf Hf O O O O O O Hf O Hf O O O O Hf O O O O O O Hf Hf Hf Hf O O Hf O O O Hf Hf O O O Hf O O O Hf Hf Hf O Hf O O O Hf Hf O O Hf O O O O O Hf O Nb O O O Nb O Lu O O O Lu", "tags": "010010110101110000001111100001100101110110010101000011100010001111111111211221122212122212112112111122211112121122222122212122222121121112112111111111111111", "positions_angstrom": [[6.141, 8.973, 7.399], [0.019, 3.363, 12.294], [9.391, 1.949, 9.159], [10.166, 5.298, 6.353], [0.922, 7.837, 10.024], [6.963, 2.756, 8.512], [8.35, 3.21, 9.299], [0.812, 8.604, 13.825], [1.742, 6.793, 5.581], [4.969, 8.645, 10.304], [8.683, 5.002, 6.959], [8.767, 0.33, 11.175], [8.907, 3.458, 12.373], [2.56, 0.321, 13.885], [5.403, 3.307, 6.554], [3.148, 7.397, 7.758], [1.824, 9.548, 8.082], [3.17, 6.574, 6.353], [3.683, 3.306, 8.532], [4.172, 9.455, 9.148], [6.594, 8.457, 10.223], [8.518, 1.988, 13.125], [8.973, 7.274, 10.787], [3.592, 3.195, 10.15], [4.436, 7.094, 10.375], [0.199, 6.823, 6.103], [8.494, 9.266, 6.675], [4.538, 7.1, 5.625], [6.724, 8.22, 5.104], [4.132, 1.744, 10.644], [2.313, 4.763, 12.877], [7.877, 6.436, 6.738], [0.592, 8.653, 8.669], [2.073, 3.415, 10.647], [10.077, 9.801, 9.152], [9.037, 0.413, 9.592], [0.05, 7.074, 11.162], [6.957, 8.583, 13.892], [7.638, 0.006, 8.913], [7.391, 7.298, 11.063], [3.242, -0.236, 15.229], [3.407, 5.007, 6.605], [8.854, 4.558, 8.533], [0.51, 5.537, 11.071], [5.357, 8.448, 6.042], [8.42, 4.726, 13.212], [4.016, 9.436, 6.384], [3.93, 1.005, 13.174], [8.147, 7.855, 5.893], [7.968, 3.675, 6.274], [6.979, 1.038, 6.566], [7.304, 10.127, 7.387], [4.726, 0.763, 11.785], [5.233, 5.692, 10.042], [6.289, 1.173, 12.007], [4.506, 4.257, 7.52], [0.11, 7.644, 7.505], [5.345, 5.358, 8.434], [7.024, 7.559, 12.617], [3.329, 9.028, 7.833], [9.567, 7.525, 5.125], [6.842, 2.643, 6.902], [8.197, 3.422, 10.898], [8.522, 8.359, 17.498], [4.68, 9.664, 11.531], [7.783, 0.694, 12.387], [4.513, 4.417, 10.738], [1.978, 9.493, 13.102], [6.738, 5.883, 10.603], [1.258, 4.276, 11.762], [0.275, 7.605, 12.664], [1.304, 7.9, 15.215], [10.199, 3.021, 22.622], [3.264, 8.306, 16.3], [1.459, 4.476, 17.149], [10.197, 9.712, 21.097], [4.948, 8.594, 20.81], [6.712, 4.756, 18.943], [4.916, 6.129, 18.392], [4.947, 5.872, 20.611], [4.948, 3.342, 20.801], [6.695, 3.022, 22.62], [3.191, 1.873, 18.726], [8.447, 8.597, 20.804], [4.77, 0.539, 18.591], [6.697, 4.46, 21.091], [10.2, 5.828, 22.562], [10.195, 0.578, 22.574], [8.142, 2.388, 17.895], [1.446, 8.592, 20.805], [10.054, 4.698, 18.861], [3.227, 4.698, 18.978], [1.446, 7.12, 22.194], [3.197, 9.914, 19.083], [6.707, 3.577, 17.215], [8.448, 3.347, 20.808], [-0.036, 7.017, 17.809], [1.39, 1.375, 14.014], [9.846, 0.274, 16.73], [6.608, 8.646, 16.912], [4.955, 0.621, 20.613], [8.447, 5.874, 20.608], [3.194, 8.268, 22.624], [6.691, -0.36, 18.911], [2.985, 7.131, 18.019], [7.866, 5.401, 16.704], [7.226, 5.338, 14.676], [1.447, 1.873, 22.199], [8.416, 6.373, 18.419], [4.947, 7.121, 22.197], [5.588, 9.148, 14.488], [3.48, 3.406, 15.25], [10.2, 4.458, 21.091], [3.198, 5.825, 22.566], [1.452, 5.869, 20.608], [10.196, 8.269, 22.621], [3.197, 9.706, 21.096], [10.38, 8.794, 16.643], [6.697, 5.828, 22.565], [6.698, 8.27, 22.623], [8.448, 0.626, 20.613], [1.463, 0.532, 18.479], [1.449, 3.34, 20.804], [10.323, 1.848, 18.864], [3.199, 3.019, 22.621], [3.198, 4.458, 21.091], [8.446, 7.124, 22.193], [4.949, 1.874, 22.195], [3.2, 0.577, 22.566], [8.559, 0.473, 18.344], [1.443, 0.62, 20.616], [6.613, 7.305, 18.625], [4.884, 4.636, 17.075], [6.698, 9.712, 21.098], [1.458, 5.932, 18.523], [10.234, 9.815, 18.993], [5.212, 2.025, 17.17], [8.448, 1.874, 22.2], [4.751, 9.745, 17.026], [1.462, 2.032, 16.982], [6.702, 0.579, 22.573], [7.179, 0.032, 16.339], [5.077, 7.304, 16.66], [3.224, 3.319, 17.344], [7.758, 9.959, 13.402], [3.636, 4.961, 14.283], [10.14, 9.498, 14.515], [3.206, 6.415, 15.206], [9.709, 3.108, 15.834], [-0.101, 3.18, 17.517], [6.802, 3.514, 15.229], [10.012, 1.229, 14.839], [5.408, 5.378, 13.825], [1.681, 9.417, 17.198], [7.522, 7.61, 15.075], [5.338, 0.633, 15.388]]}, "run_times": ["melt and quench of 2 cells with the learned potential PET-MAD, 64 runs (156 atoms): 2,317 to 8,830 s each on 4 vCPUs (AMD EPYC, Intel Xeon).", "r²SCAN relaxation, 128 runs (156 atoms): 82 to 700 s each on 16 vCPUs (AMD EPYC, Intel Xeon).", "HSE06 single point, 4 runs (156 atoms): 394 to 645 s each on 16 vCPUs (AMD EPYC, Intel Xeon)."]}